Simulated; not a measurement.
{"material": "LaPd₃ on AlN(10-10)", "family": "contacts to nitride semiconductors", "design": {"semiconductor": "AlN", "face": "(10-10)", "contact": "LaPd3"}, "name": "LaPd₃ on AlN(10-10)", "semiconductor": "AlN", "semiconductor_face": "(10-10)", "contact": "LaPd3", "contact_structure": "relaxed from COD 1523422", "contact_space_group": "Pm-3m", "spin": "none, so any magnetic order is left out", "terminating_element": null, "segregated_element": null, "method": "Periodic cells of alternating semiconductor and contact, each with two interfaces and its own orientation of the contact, which takes the strain. The learned potential PET-MAD chose each cell's endings and arrangement. Our DFT code then relaxed all but the semiconductor's middle in r²SCAN (PAW, 480 eV). A barrier joins r²SCAN's Fermi level to the bulk's HSE06 band edges through the electrostatic potential in that middle, with spin–orbit coupling in the valence edge. It and the interface energy are means of the cell's two interfaces. The interface energy is against the bulk semiconductor and the strained contact, whose strain energy is the learned potential's, at the chemical potentials given, which are in the middle of any range that is left free, and against the pure element for any added atoms. That with no reservoir has each cell at the potentials that favour it least, of those that the two crystals allow. A relaxation has settled once its forces are under 0.12 eV/Å and the next step promises under 0.03 eV, or once they are under 0.35 eV/Å and two steps have gained under 0.03 eV.", "check_against_measurements": {"summary": "This method failed its comparison with measurements on such contacts. Against published electron barriers of 13 contacts on GaN and AlN, it was 1.16 eV off (root mean square), though studies of n-type and p-type layers differ by more than that among themselves. Within one study, the difference between two contacts was 1.00 eV off, which is worse than the 0.42 eV of predicting none. AlGaN₂, BN, most compounds and interface energies are unchecked. That comparison came before the search was made to favour stoichiometric faces, and a rerun of most of its cases was still worse than predicting none. The calculated gaps of GaN and AlN are 3.15 and 5.61 eV, against a measured 3.43 (Liu et al., MRS Proceedings) and 6.02 (Physical Review B 82, 075208, 2010). So these values are this method's, and aren't known to be a real contact's.", "properties": {}}, "notes": ["with one cell, the barrier is that of the arrangement found, and another search could give a different one", "every interface is clean and at 0 K; the search lets the outer 3 to 4 Å of each crystal mix, which for a reactive metal can take up most or all of the contact, as that may be only 11 Å thick", "the search is short and can miss the lowest arrangement, and the barriers have no image lowering or band bending", "the k-mesh is shifted to leave out the zone's centre, so states at a band's very edge aren't sampled; a negative barrier means that the Fermi level lies in the band, and its size is rough", "VASP supplied the band edges' small steps from the k-mesh to the true extrema, and the spin–orbit shift", "in choosing the cells, any more or less N than a stoichiometric face has was priced at whichever end of the semiconductor's range of chemical potentials favours it least"], "electron_barrier_eV": 2.48, "hole_barrier_eV": 3.13, "hse06_band_gap_eV": 5.61, "interface_energy_J_per_m2": 1.65, "interface_energy_with_no_reservoir_J_per_m2": 2.81, "values_are": "means over the cells", "cells_without_a_result": 0, "barrier_standard_error_eV": 0.27, "barrier_standard_error_is": "from the 0.27 eV by which such a contact's cells usually scatter", "chemical_potentials_against_the_elements_eV": {"Al": -1.63, "N": -1.63, "La": -1.66, "Pd": -0.55}, "cells": [{"contact_face": "(111)", "contact_strains_percent": [4.6, -3.3], "area_angstrom2": 30.9, "formula": "Al36La8N36Pd16", "electron_barrier_eV": 2.48, "hole_barrier_eV": 3.13, "interface_energy_J_per_m2": 1.65, "k_mesh": [6, 6, 1], "largest_force_eV_per_angstrom": 0.075, "relaxation_settled": true, "thickest_mixed_layer_angstrom": 0.0, "contact_atoms": 24, "contact_atoms_over_3.6_angstrom_from_the_semiconductors": 16, "structure_from_the_learned_potential": {"lattice_angstrom": [[3.106, 4.974, 0.0], [-3.106, 4.974, 0.0], [1.548, -0.965, 39.748]], "species": ["La", "Pd", "Pd", "Pd", "Pd", "Pd", "La", "La", "Al", "Al", "N", "N", "N", "N", "Al", "Al", "Al", "Al", "N", "N", "N", "N", "Al", "Al", "Al", "N", "Al", "N", "Al", "N", "Al", "N", "Al", "N", "Al", "N", "Al", "N", "Al", "N", "Al", "N", "Al", "N", "Al", "N", "Al", "N", "Al", "N", "Al", "N", "Al", "N", "Al", "N", "Al", "N", "Al", "N", "Al", "N", "Al", "N", "Al", "Al", "N", "N", "N", "N", "Al", "Al", "Al", "Al", "N", "N", "N", "N", "Al", "Al", "La", "La", "Pd", "Pd", "Pd", "Pd", "Pd", "La", "Pd", "Pd", "Pd", "La", "Pd", "Pd", "Pd", "La"], "cartesian_positions_angstrom": [[-1.556, 4.546, -16.35], [1.553, 4.452, -16.198], [-0.03, 7.042, -16.194], [0.028, 2.071, -16.195], [2.928, 5.273, -13.879], [0.174, 5.273, -13.877], [1.554, 2.566, -13.514], [-1.552, 2.844, -13.153], [-0.021, 9.953, -11.291], [0.018, 4.98, -11.291], [-0.012, 3.051, -11.224], [0.011, 8.025, -11.225], [-1.555, 5.563, -10.381], [1.551, 5.564, -10.343], [-1.553, 7.462, -10.296], [1.552, 7.453, -10.225], [-1.554, 4.99, -8.534], [1.552, 4.97, -8.521], [1.552, 3.074, -8.521], [-1.554, 3.093, -8.493], [-0.001, 5.571, -7.641], [-0.002, 0.598, -7.641], [-0.004, 7.468, -7.603], [0.003, 2.495, -7.603], [-0.0, 4.987, -5.824], [0.001, 3.089, -5.831], [0.001, 0.014, -5.824], [-0.001, 8.062, -5.831], [-1.553, 2.501, -4.931], [1.553, 5.576, -4.931], [1.553, 2.501, -4.931], [-1.553, 5.576, -4.931], [1.553, 4.988, -3.138], [1.553, 3.089, -3.138], [-1.553, 4.988, -3.138], [-1.553, 3.089, -3.138], [0.0, 2.501, -2.242], [0.0, 0.602, -2.242], [0.0, 7.475, -2.242], [0.0, 5.576, -2.242], [0.0, 0.014, -0.448], [0.0, 8.062, -0.448], [0.0, 4.988, -0.448], [0.0, 3.089, -0.448], [1.553, 2.501, 0.448], [-1.553, 5.576, 0.448], [-1.553, 2.501, 0.448], [1.553, 5.576, 0.448], [-1.553, 4.988, 2.242], [-1.553, 3.089, 2.242], [1.553, 4.988, 2.242], [1.553, 3.089, 2.242], [0.0, 7.475, 3.138], [0.0, 5.576, 3.138], [0.0, 2.501, 3.138], [0.0, 0.602, 3.138], [0.0, 4.988, 4.931], [0.0, 3.089, 4.931], [0.0, 0.014, 4.931], [0.0, 8.062, 4.931], [-1.55, 2.502, 5.824], [1.555, 5.577, 5.831], [1.551, 2.502, 5.824], [-1.556, 5.577, 5.831], [-1.56, 4.984, 7.602], [1.562, 4.984, 7.602], [1.548, 3.086, 7.642], [-1.545, 3.086, 7.642], [0.001, 5.578, 8.481], [0.001, 0.593, 8.533], [0.001, 7.475, 8.513], [0.001, 2.488, 8.539], [0.002, 4.982, 10.215], [0.002, 9.934, 10.308], [0.002, 8.04, 10.331], [0.002, 3.087, 10.398], [1.544, 5.538, 11.22], [-1.54, 5.537, 11.22], [-1.518, 7.446, 11.279], [1.522, 7.446, 11.279], [0.001, 4.958, 13.117], [-0.002, 0.539, 13.578], [-1.334, 7.723, 13.871], [1.327, 7.727, 13.872], [-1.555, 5.996, 16.174], [1.54, 5.994, 16.173], [-0.006, 8.595, 16.213], [-0.008, 3.499, 16.366], [1.56, 4.395, 18.678], [-0.006, 1.888, 18.699], [-1.573, 4.394, 18.681], [-0.006, 6.88, 18.607], [-1.576, 2.704, 21.063], [-0.006, 5.204, 21.046], [1.564, 2.703, 21.066], [-0.006, 0.216, 21.154]]}, "structure_relaxed_in_r2scan": {"lattice_angstrom": [[3.106, 4.974, 0.0], [-3.106, 4.974, 0.0], [1.549, -1.018, 39.819]], "species": ["La", "Pd", "Pd", "Pd", "Pd", "Pd", "La", "La", "Al", "Al", "N", "N", "N", "N", "Al", "Al", "Al", "Al", "N", "N", "N", "N", "Al", "Al", "Al", "N", "Al", "N", "Al", "N", "Al", "N", "Al", "N", "Al", "N", "Al", "N", "Al", "N", "Al", "N", "Al", "N", "Al", "N", "Al", "N", "Al", "N", "Al", "N", "Al", "N", "Al", "N", "Al", "N", "Al", "N", "Al", "N", "Al", "N", "Al", "Al", "N", "N", "N", "N", "Al", "Al", "Al", "Al", "N", "N", "N", "N", "Al", "Al", "La", "La", "Pd", "Pd", "Pd", "Pd", "Pd", "La", "Pd", "Pd", "Pd", "La", "Pd", "Pd", "Pd", "La"], "cartesian_positions_angstrom": [[-1.553, 4.564, -16.412], [1.553, 4.468, -16.221], [-0.028, 7.049, -16.208], [0.028, 2.076, -16.208], [2.911, 5.296, -13.892], [0.195, 5.296, -13.892], [1.553, 2.535, -13.513], [-1.553, 2.899, -13.204], [-0.022, 9.963, -11.293], [0.022, 4.989, -11.293], [-0.014, 3.073, -11.204], [0.014, 8.046, -11.204], [-1.553, 5.579, -10.369], [1.553, 5.571, -10.327], [-1.553, 7.476, -10.301], [1.553, 7.461, -10.242], [-1.553, 4.994, -8.549], [1.553, 4.976, -8.529], [1.553, 3.081, -8.509], [-1.553, 3.097, -8.488], [-0.001, 5.574, -7.635], [0.001, 0.601, -7.635], [-0.002, 7.472, -7.61], [0.002, 2.498, -7.61], [-0.001, 4.988, -5.832], [0.001, 3.089, -5.825], [0.001, 0.014, -5.832], [-0.001, 8.063, -5.825], [-1.553, 2.501, -4.931], [1.553, 5.576, -4.931], [1.553, 2.501, -4.931], [-1.553, 5.576, -4.931], [1.553, 4.988, -3.138], [1.553, 3.089, -3.138], [-1.553, 4.988, -3.138], [-1.553, 3.089, -3.138], [0.0, 2.501, -2.242], [0.0, 0.602, -2.242], [0.0, 7.475, -2.242], [0.0, 5.576, -2.242], [0.0, 0.014, -0.448], [0.0, 8.062, -0.448], [0.0, 4.988, -0.448], [0.0, 3.089, -0.448], [1.553, 2.501, 0.448], [-1.553, 5.576, 0.448], [-1.553, 2.501, 0.448], [1.553, 5.576, 0.448], [-1.553, 4.988, 2.242], [-1.553, 3.089, 2.242], [1.553, 4.988, 2.242], [1.553, 3.089, 2.242], [0.0, 7.475, 3.138], [0.0, 5.576, 3.138], [0.0, 2.501, 3.138], [0.0, 0.602, 3.138], [0.0, 4.988, 4.931], [0.0, 3.089, 4.931], [0.0, 0.014, 4.931], [0.0, 8.062, 4.931], [-1.55, 2.503, 5.833], [1.556, 5.578, 5.823], [1.55, 2.503, 5.833], [-1.556, 5.578, 5.823], [-1.561, 4.991, 7.609], [1.561, 4.991, 7.608], [1.546, 3.093, 7.636], [-1.547, 3.093, 7.636], [-0.0, 5.588, 8.468], [-0.0, 0.604, 8.52], [-0.0, 7.484, 8.525], [-0.0, 2.5, 8.556], [-0.0, 5.002, 10.218], [-0.0, 9.949, 10.315], [-0.0, 8.055, 10.322], [-0.0, 3.108, 10.386], [1.538, 5.561, 11.196], [-1.539, 5.561, 11.195], [-1.524, 7.463, 11.289], [1.523, 7.463, 11.289], [-0.001, 4.936, 13.125], [-0.002, 0.488, 13.603], [-1.338, 7.707, 13.891], [1.334, 7.707, 13.89], [-1.555, 5.981, 16.195], [1.549, 5.98, 16.195], [-0.003, 8.566, 16.241], [-0.003, 3.481, 16.414], [1.572, 4.359, 18.719], [-0.003, 1.853, 18.725], [-1.578, 4.359, 18.719], [-0.003, 6.838, 18.632], [-1.578, 2.678, 21.095], [-0.004, 5.178, 21.087], [1.571, 2.678, 21.095], [-0.004, 0.196, 21.194]]}}], "notes_on_the_results": {"notes": ["the search could add or remove atoms at the chemical potentials given, as if from a reservoir, and the interface energy includes what that gained; had the two crystals been their only source, with pure elements left over, the same cells would give 2.81 J/m², or less if those elements reacted in turn"]}, "run_times": ["structure search with the learned potential PET-MAD (96 atoms): 394 s on 16 vCPUs (Intel Xeon).", "r²SCAN relaxation in our DFT code (96 atoms): 227 s on 16 vCPUs (AMD EPYC).", "r²SCAN single point in our DFT code (96 atoms): 381 s on 16 vCPUs (AMD EPYC)."]}